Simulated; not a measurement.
{"formula": "LiPbNpO5", "space_group": "C2/c", "property": "refractive index and optical absorption", "method": {"name": "r²SCAN with spin–orbit coupling, by independent particles, with the shift that would give HSE06's gap without the coupling, and without excitons, local fields or phonons", "program": "dft", "known_error": "In our tests it missed 15 measured gaps of compounds of Tl, Pb or Bi by 0.4 eV on average, mostly too low, and eight refractive indices were 4% too high."}, "notes": ["Each transition is smeared by 0.1 eV, which limits how well an onset is placed.", "The remaining notes are on the crystal's structure and ground state.", "Where empty 5f levels set the gap, that in r²SCAN can be far narrower than a hybrid functional's, and we haven't tested it against measurement.", "With spin–orbit coupling a gap in r²SCAN is usually too narrow, so it needn't be nearer the real one than the gap without."], "caution": "Some of these results are doubtful; see the notes after them.", "structure": {"cell": {"a": 7.083, "b": 9.531, "c": 8.07, "beta": 115.49}, "sites": [["Li", "4e", 0, 0.0561, 0.25], ["Pb", "4e", 0, 0.4322, 0.25], ["Np", "4c", 0.25, 0.25, 0], ["O", "4e", 0, 0.6747, 0.25], ["O", "8f", 0.0556, 0.1919, 0.0877], ["O", "8f", 0.2471, 0.4439, 0.0957]], "relaxed_in": "r²SCAN", "starting_structure": "a calculated one from the Alexandria database"}, "values": {"refractive_index_at_long_wavelengths": 2.15, "electronic_permittivity": 4.62, "refractive_index_at_589_nm": 2.25, "refractive_index_at_589_nm_by_polarisation": {"at 51° from a": 2.14, "along b": 2.27, "at 26° from c": 2.34}, "birefringence_at_long_wavelengths": 0.184, "birefringence_at_589_nm": 0.193, "abbe_number": null, "onset_of_direct_absorption_at_1_per_μm_eV": 2.7, "onset_above_band_gap_eV": 0.05, "onset_of_direct_absorption_at_10_per_μm_eV": 3.52, "direct_absorption_at_589_nm_per_μm": 0, "efficiency_of_an_ideal_solar_cell_0.5_μm_thick_by_direct_absorption_percent": 8.2}, "ground_state": {"method": "r²SCAN", "program": "dft", "energy_above_hull_meV_per_atom": 77, "magnetic_order": "none"}, "notes_on_the_results": {"notes": ["Every transition is moved up by 1.59 eV, which without the coupling would make the least direct gap 2.95 eV, as in HSE06. The coupling narrows r²SCAN's least direct gap by 0.27 eV, to 1.09 eV, which the shift makes 2.68 eV. It narrows r²SCAN's band gap by 0.24 eV, and the same change turns the 2.89 eV in HSE06 into 2.65 eV.", "The polarisations' onsets lie close together: their spread, from where one reaches 1 per μm to where all do, is 0.05 eV.", "Up to 10 eV, the mean ε₂, smoothed by 0.1 eV, has peaks of 4.7 at 6.9 eV, 5.3 at 8.2 eV and 5.5 at 8.9 eV.", "The mean index rises by 0.1131 from 656 to 486 nm, for an Abbe number of 11.1, which doesn't count, since the crystal absorbs at or near those wavelengths.", "Sunlight (AM1.5G) offers 4.5 mA/cm² above the band gap of 2.65 eV, of which a film 500 nm thick on a mirror, with no reflection at its front, absorbs 3.8. With only the radiative loss of a perfect absorber with that gap, a film's efficiency would be 8.2%. That is as uncertain as the absorption near the edge.", "Without the coupling, by the same functional and shift, absorption would reach 1 per μm at 3.38 eV, which is 0.49 eV above its band gap of 2.89 eV; the spread between polarisations would be 0.53 eV; the index at 589 nm would be 2.22; the Abbe number would be 16.1; a film's efficiency would be 2.8%.", "With an empty 5f shell, the real absorption can begin far under HSE06's gap. UO₃'s begins about 1 eV under it (Wei et al., Chem. Sci. 16, 6744, 2025), and uranyl salts absorb from 2.5 eV (Skrodzki et al., Sci. Rep. 8, 11629, 2018), though our HSE06 gives UO₂F₂ a gap of 5.0 eV. The shift exceeds the unshifted direct gap with the coupling, so the strength of the absorption near the edge is uncertain. r²SCAN misplaces the f levels of Np, so the transitions from or to them are unreliable."]}, "run_times": {"this_property": ["r²SCAN single point (16 atoms, 45 k-points): 15 s on 4 vCPUs (Intel Xeon).", "HSE06 single point with band energies (16 atoms, 63 k-points, bands at 6 k-points): 4.4 min on 16 vCPUs (Intel Xeon).", "r²SCAN+SOC single point with band energies (16 atoms, 45 k-points, with a search for the band edges over many further k-points): 7.7 min on 16 vCPUs (Intel Xeon).", "r²SCAN+SOC single point with independent-particle optics (16 atoms, 63 k-points, 1,701-point k-mesh for the optics, 152 empty bands): 27 min on 32 vCPUs (AMD EPYC).", "r²SCAN single point with independent-particle optics (16 atoms, 63 k-points, 1,701-point k-mesh for the optics, 76 empty bands): 5.6 min on 16 vCPUs (Intel Xeon).", "r²SCAN single point with independent-particle optics (16 atoms, 63 k-points, 76 empty bands, k·p interpolation between the k-points): 10 min on 4 vCPUs (Intel Xeon).", "Together these used 20 vCPU-hours."]}}